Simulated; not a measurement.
{"formula": "Y2Co3ZnGe4", "space_group": "P-4m2", "property": "relaxed structure and formation energy", "method": {"name": "r²SCAN", "program": "dft", "known_error": "On magnetic metals in our tests, it missed measured formation enthalpies by 0.08 eV per atom and volumes by 2% on average. Its competing phases and elements may have used any of our builds. Put on one zero, their energies agreed within 0.13 meV per atom in nine of ten, but about one magnetic run in fifty ended in another state."}, "notes": ["A learned potential took the relaxation's first steps, and DFT finished it. No distortion of lower symmetry was looked for, except any that an order of spins or orbitals brings, so the crystal may be unstable against one.", "The hull is built from a list of measured and predicted phases of these elements, in the same method. Most of those were relaxed by a learned potential and then loosely by DFT, which in a few left the potential's cell as it was.", "In our tests the cohesive energies of 22 transition metals missed by 0.4 eV per atom on average, and a compound carries its elements' errors in proportion.", "The states at the Fermi level are averaged over about 0.1 eV.", "A label such as Co1 counts that element's sites, in the structure's order.", "Our list of phases has no other structure of this formula, so none was compared.", "r²SCAN puts the magnetic metals Cr, Fe and Co too low in energy beside many of their compounds, so one that has been made can seem unstable, most of all where that element is among its competing phases. In our tests, the formation energies of CoSb, Co₂P, Zr₂Co, HfCo₂, FeGe, FeSi and Cr₃Si lay about 0.1 to 0.2 eV per atom above measured ones, but those of Pt's alloys with Cr or Fe (CrPt₃, FePt, FePt₃ and Fe₃Pt) lay about as far below.", "r²SCAN can give a metal moments that are too large, or that the real one lacks, and can choose the wrong order."], "values": {"formation_energy_eV_per_atom": -0.491, "energy_above_hull_meV_per_atom": 48, "cohesive_energy_eV_per_atom": 4.43, "band_gap_eV": 0.0, "states_at_fermi_level_per_eV_per_atom": 0.49, "unenhanced_sommerfeld_coefficient_mJ_per_K2_per_mol_of_atoms": 1.15, "density_g_per_cm3": 7.26, "volume_Å3_per_atom": 16.24, "magnetic_order": "antiferromagnetic", "kind_of_order_is_decided_in_this_method": true, "net_moment_μB_per_formula_unit": 0.0, "dimensions_of_bonding": 3, "is_polar": false, "nearest_neighbours_Å": {"Co–Ge": 2.29, "Zn–Ge": 2.51, "Y–Ge": 3.07}, "neighbours": {"Y": "8 Ge (4 at 3.07 and 4 at 3.11 Å), 6 Co (4 at 3.10 and 2 at 3.28 Å) and 2 Zn at 3.28 Å", "Co1": "4 Ge at 2.51 Å, 4 Zn at 2.87 Å and 4 Y at 3.28 Å", "Co2": "5 Ge (1 at 2.29 and 4 at 2.34 Å) and 4 Y at 3.10 Å", "Zn": "4 Ge at 2.51 Å, 4 Co at 2.87 Å and 4 Y at 3.28 Å", "Ge1 and Ge2": "4 Co at 2.34 Å, 4 Ge at 2.87 Å and 4 Y at 3.11 Å", "Ge3": "3 Co (1 at 2.29 and 2 at 2.51 Å), 2 Zn at 2.51 Å and 4 Y at 3.07 Å"}, "shortest_distances_of_other_pairs_Å": {"Co–Co": 3.7}, "lowest_mixture_of_other_formulas": [{"formula": "YCo2Ge2", "space_group": "I4/mmm", "share_of_atoms": 0.75, "formation_energy_eV_per_atom": -0.557, "structure_is_from": "the Materials Project"}, {"formula": "Y4Zn5Ge6", "space_group": "Cmc2_1", "share_of_atoms": 0.168, "formation_energy_eV_per_atom": -0.639, "structure_is_from": "the Materials Project"}, {"formula": "Y2Zn17", "space_group": "R-3m", "share_of_atoms": 0.049, "formation_energy_eV_per_atom": -0.283, "structure_is_from": "the Materials Project"}, {"formula": "Ge", "share_of_atoms": 0.033}], "energy_above_that_mixture_meV_per_atom": 48}, "structure": {"cell": {"a": 4.055, "c": 9.878}, "sites": [["Y", "2g", 0, 0.5, 0.2614], ["Co", "1a", 0, 0, 0], ["Co", "2g", 0, 0.5, 0.6186], ["Zn", "1b", 0.5, 0.5, 0], ["Ge", "1c", 0.5, 0.5, 0.5], ["Ge", "1d", 0, 0, 0.5], ["Ge", "2g", 0, 0.5, 0.8506]], "relaxed_in": "r²SCAN", "before_relaxation": {"source": "a calculated one from the Alexandria database", "space_group": "P-4m2", "cell": {"a": 4.073, "c": 9.936}, "sites": [["Y", "2g", 0, 0.5, 0.2604], ["Co", "1a", 0, 0, 0], ["Co", "2g", 0, 0.5, 0.6211], ["Zn", "1b", 0.5, 0.5, 0], ["Ge", "1c", 0.5, 0.5, 0.5], ["Ge", "1d", 0, 0, 0.5], ["Ge", "2g", 0, 0.5, 0.8537]]}}, "notes_on_the_results": {"notes": ["The formation energy is relative to hcp Y (ferromagnetic in r²SCAN, unlike the real metal; the moments lower that metal by about 40 meV per Y atom), ferromagnetic fcc Co (lower in r²SCAN than its usual form), hcp Zn and diamond Ge."]}, "run_times": {"relaxation_and_ground_state": ["The learned potential PET-OMat, first guess at the structure, which DFT may not use (10 atoms): 8 s on 4 vCPUs (AMD EPYC).", "r²SCAN single point, 10 runs: from 14 s (10 atoms, 196 k-points, light settings) to 72 s (20 atoms, 100 k-points, spin-polarised, light settings) on 4 vCPUs (AMD EPYC), summing to 6.8 min.", "r²SCAN single point, 6 runs (spin-polarised): from 22 s (10 atoms, 576 k-points) to 95 s (40 atoms, 128 k-points, light settings) on 16 vCPUs (AMD EPYC), summing to 4.4 min.", "r²SCAN relaxation, 3 runs (spin-polarised): from 29 s (10 atoms, 256 k-points, 6 steps) to 59 s (20 atoms, 147 k-points, 4 steps) on 16 vCPUs (AMD EPYC), summing to 2.1 min.", "r²SCAN single point with band energies (20 atoms, 288 k-points, bands at 88 k-points, spin-polarised): 79 s on 16 vCPUs (AMD EPYC).", "Together these used 2.5 vCPU-hours."]}}